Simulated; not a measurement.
{"formula": "C8H19ClGaN", "space_group": "P-1", "property": "relaxed structure and formation energy", "method": {"name": "r²SCAN+rVV10", "program": "dft", "known_error": "On molecular and organic crystals with hydrogen in our tests, none with a Hubbard U, it put 14 formation energies 0.1 eV per atom below their measured enthalpies, and made volumes 5% too small, on average. Its competing phases and elements may have used any of our builds. Put on one zero, their energies agreed within 0.13 meV per atom in nine of ten, but about one magnetic run in fifty ended in another state."}, "notes": ["A learned potential took the relaxation's first steps, and DFT finished it. No distortion of lower symmetry was looked for, except any that an order of spins or orbitals brings, so the crystal may be unstable against one.", "The hull is built from a list of measured and predicted phases of these elements, in the same method. Most of those were relaxed by a learned potential and then loosely by DFT, which in a few left the potential's cell as it was.", "The formation energy leaves out zero-point energy, which matters with so much hydrogen.", "The cohesive energy is relative to free atoms, and not to free molecules.", "An organic compound can lie far above the hull and still keep, since its bonds change only over high barriers.", "The groups are judged by their atoms' distances, and leave out bonds to metals.", "A label such as H1 counts that element's sites, in the structure's order.", "The formation energy is relative to N₂ molecules, H₂ molecules, α-Ga, graphite and Cl₂ molecules.", "Our list of phases has no other structure of this formula, so none was compared.", "In a crystal of molecules, the gap in r²SCAN+rVV10 was typically 35 to 45% narrower than by G₀W₀ in our tests."], "values": {"formation_energy_eV_per_atom": -0.24, "energy_above_hull_meV_per_atom": 75, "cohesive_energy_eV_per_atom": 4.08, "band_gap_eV": 5.07, "gap_is_direct": true, "least_direct_gap_eV": 5.07, "density_g_per_cm3": 1.5, "volume_Å3_per_atom": 8.67, "magnetic_order": "none", "covalent_groups_of_non_metals_per_formula_unit": {"C4H10N": 1, "C4H9": 1}, "dimensions_of_bonding": 0, "is_polar": false, "nearest_neighbours_Å": {"H–C": 1.09, "N–C": 1.49, "C–C": 1.52, "Ga–C": 1.99, "Ga–Cl": 2.23}, "neighbours": {"N": "2 C at 1.49 Å (112° apart) and 2 Ga at 2.01 and 2.02 Å", "H1, H2, H3, H4, H5, H6, H7, H8, H9, H10, H11, H12, H13, H14, H15, H16, H17, H18 and H19": "1 C at 1.09 to 1.10 Å", "Ga": "1 C at 1.99 Å, 2 N at 2.01 and 2.02 Å and 1 Cl at 2.23 Å [GaCN₂Cl tetrahedron, angles 89 to 123°]", "C1, C4, C5, C6 and C8": "3 H at 1.09 to 1.10 Å and 1 C at 1.52 to 1.53 Å", "C2": "3 C at 1.53 Å and 1 Ga at 1.99 Å", "C3 and C7": "2 H at 1.09 Å (107° apart), 1 N at 1.49 Å and 1 C at 1.52 Å (N–C–C 114°)", "Cl": "1 Ga at 2.23 Å"}, "shortest_distances_of_other_pairs_Å": {"Ga–Ga": 2.88}, "lowest_mixture_of_other_formulas": [{"formula": "CH4", "space_group": "I-43m", "share_of_atoms": 0.75, "formation_energy_eV_per_atom": -0.258, "structure_is_from": "the Materials Project"}, {"formula": "C", "share_of_atoms": 0.117}, {"formula": "Ga(NH3)Cl3", "space_group": "Pbca", "share_of_atoms": 0.089, "formation_energy_eV_per_atom": -1.016, "structure_is_by_analogy": true}, {"formula": "GaN", "space_group": "P6_3mc", "share_of_atoms": 0.044, "formation_energy_eV_per_atom": -0.713, "structure_is_from": "the Materials Project"}], "energy_above_that_mixture_meV_per_atom": 75}, "structure": {"cell": {"a": 7.412, "b": 8.759, "c": 8.881, "alpha": 85.07, "beta": 74.39, "gamma": 69.51}, "sites": [["N", "2i", 0.1579, 0.395, 0.3878], ["H", "2i", 0.0276, 0.6508, 0.7298], ["H", "2i", 0.0233, 0.8279, -0.0056], ["H", "2i", 0.1099, 0.0109, 0.6779], ["H", "2i", 0.1544, 0.6275, 0.0433], ["H", "2i", 0.1834, 0.7954, 0.1188], ["H", "2i", 0.1766, 0.4252, 0.8631], ["H", "2i", 0.1803, 0.0782, 0.3623], ["H", "2i", 0.1857, 0.0822, 0.1631], ["H", "2i", 0.1912, 0.3698, 0.146], ["H", "2i", 0.2564, -0.0141, 0.8119], ["H", "2i", 0.3063, 0.2227, 0.9078], ["H", "2i", 0.3389, 0.0468, 0.6181], ["H", "2i", 0.3756, 0.298, 0.7191], ["H", "2i", 0.3912, 0.0936, 0.2188], ["H", "2i", 0.3467, 0.6466, 0.751], ["H", "2i", 0.3792, 0.4162, 0.4813], ["H", "2i", 0.428, 0.2189, 0.4161], ["H", "2i", 0.4494, 0.5096, 0.202], ["H", "2i", 0.4851, 0.6937, 0.8618], ["Ga", "2i", 0.0114, 0.6375, 0.4015], ["C", "2i", 0.0754, 0.7517, 0.0896], ["C", "2i", 0.1012, 0.2387, 0.7698], ["C", "2i", 0.1323, 0.3171, 0.2563], ["C", "2i", 0.2067, 0.0611, 0.7153], ["C", "2i", 0.2289, 0.1327, 0.2504], ["C", "2i", 0.2474, 0.301, 0.8161], ["C", "2i", 0.3713, 0.3481, 0.3874], ["C", "2i", 0.4965, 0.6185, 0.7655], ["Cl", "2i", 0.22, 0.7462, 0.4509]], "relaxed_in": "r²SCAN+rVV10", "before_relaxation": {"source": "a measured one from the Crystallography Open Database", "space_group": "P-1", "cell": {"a": 7.633, "b": 8.928, "c": 9.096, "alpha": 85.49, "beta": 73.79, "gamma": 69.18}, "sites": [["N", "2i", 0.1562, 0.3946, 0.3895], ["H", "2i", 0.0088, 0.652, 0.7306], ["H", "2i", 0.0288, 0.8134, 0.0166], ["H", "2i", 0.1154, 0.0298, 0.6756], ["H", "2i", 0.1449, 0.636, 0.0611], ["H", "2i", 0.1654, 0.7873, 0.1285], ["H", "2i", 0.171, 0.4162, 0.8482], ["H", "2i", 0.1771, 0.0921, 0.3507], ["H", "2i", 0.1895, 0.0935, 0.1721], ["H", "2i", 0.19, 0.3616, 0.1623], ["H", "2i", 0.2476, 0.0042, 0.791], ["H", "2i", 0.2881, 0.2376, 0.8893], ["H", "2i", 0.3168, 0.0621, 0.6205], ["H", "2i", 0.348, 0.3014, 0.7199], ["H", "2i", 0.3663, 0.1051, 0.2267], ["H", "2i", 0.3684, 0.6487, 0.7496], ["H", "2i", 0.3763, 0.4041, 0.4722], ["H", "2i", 0.4162, 0.2298, 0.409], ["H", "2i", 0.4494, 0.4901, 0.2128], ["H", "2i", 0.4943, 0.6904, 0.8438], ["Ga", "2i", 0.0138, 0.6342, 0.4039], ["C", "2i", 0.0762, 0.7473, 0.0982], ["C", "2i", 0.0974, 0.2447, 0.7627], ["C", "2i", 0.1319, 0.3181, 0.2596], ["C", "2i", 0.2039, 0.0694, 0.7075], ["C", "2i", 0.2244, 0.1359, 0.2516], ["C", "2i", 0.2389, 0.3055, 0.8092], ["C", "2i", 0.3676, 0.3457, 0.388], ["C", "2i", 0.4995, 0.623, 0.7615], ["Cl", "2i", 0.2183, 0.7394, 0.4505]]}}, "measured": ["Measured at 190 K: a = 7.633 Å, b = 8.928 Å, c = 9.096 Å, α = 85.49°, β = 73.79° and γ = 69.18° (Inorganic Chemistry, 2002; COD 4318027). The relaxed volume is 6.5% smaller. In the measured cell, the relaxed fractional coordinates put every atom but H within 0.10 Å of its measured place, and every H within 0.25 Å. A measured place of H is often rough, above all where it was found with X-rays, which hardly see H and put it too near the atom that it is bonded to."], "notes_on_the_results": {"notes": ["Its volume ends 6% smaller than in the measured structure from which it began. The calculation leaves out thermal and zero-point expansion.", "Through its 2 N and 1 Cl, Ga shares an edge with 1 Ga. That count leaves out C.", "The strongest bonds, judged by their lengths, form separate Ga₂C₁₆N₂H₃₈Cl₂ groups, and the shortest contact between those is H–H at 2.26 Å. Between atoms other than H it is C–Cl at 3.51 Å.", "No moments survive from a start with parallel spins.", "The band gap is direct, at Γ."]}, "run_times": {"relaxation_and_ground_state": ["The learned potential PET-MAD, first guess at the structure, which DFT may not use (60 atoms): 26 s on 4 vCPUs (Intel Xeon).", "r²SCAN+rVV10 single point (60 atoms, 18 k-points, spin-polarised): 22 s on 16 vCPUs (Intel Xeon).", "r²SCAN+rVV10 relaxation, 2 runs (60 atoms): 29 s (18 k-points, 10 steps) and 33 s (80 k-points, 2 steps) on 16 vCPUs (Intel Xeon).", "r²SCAN+rVV10 single point with band energies, 2 runs (60 atoms, 3×3×3 k-mesh): 19 s (bands at 30 k-points) and 35 s (bands at 106 k-points) on 16 vCPUs (Intel Xeon).", "Together these used 39 vCPU-minutes."]}}